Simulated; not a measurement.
{"formula": "Pd12Ag6Se", "space_group": "R-3", "property": "orbital make-up of the electronic states", "method": {"name": "r²SCAN, with Löwdin's projections of the states", "program": "our DFT code", "known_error": "In our tests on 61 crystals, our DFT code and VASP agreed within 0.05 eV on a centre and 1 point on a share nine times in ten, but another choice of orbitals often changes a share by 10 to 60% of itself, and typically moves a centre by 0.1 eV, or by 0.3 for an early metal's d and 0.7 for a metal's p."}, "notes": ["Our DFT code projects the states on free atoms' orbitals, made orthogonal by Löwdin's method, and our own script averages over energy, so counts and shares are approximate.", "A shell's centre is the mean energy of the middle 80% of its filled states, over all its element's atoms, and its marks are the means around their 10% and 90% points. Its count includes its share of the bonds, so a formally empty shell has one too.", "Energies are from the Fermi level, and states are counted down to −12 eV, or −17 for Se 4p. A shell may have gaps between its marks, so its centre is a mean and needn't be a level. Weight in a distant band can pull a mark far out, and the centre too.", "Densities of states are of both spins, and are converged to about 5%, except beside narrow peaks and in dips. Those at the Fermi level are averaged over about 0.1 eV, so beside a steep edge they take in its tail.", "The rest of the states lies in shells that aren't named, such as most elements' outer s, or in no orbital, as between the atoms. Most metals' empty p shells aren't projected on, so their neighbours' counts and shares take in part of that weight.", "These states are calculated without spin–orbit coupling, which would split Se 4p."], "caution": "The crystal's structure or ground state is in some doubt; see the notes after the results.", "values": {"filled_shells": {"Pd 4d": {"electrons_per_atom": 9.4, "centre_eV": -2.14, "lower_mark_eV": -4.4, "upper_mark_eV": -0.5}, "Ag 4d": {"electrons_per_atom": 9.8, "centre_eV": -4.24, "lower_mark_eV": -5.4, "upper_mark_eV": -2.1}, "Se 4p": {"electrons_per_atom": 4.1, "centre_eV": -5.18, "lower_mark_eV": -6.3, "upper_mark_eV": -1.2}}, "states_at_the_fermi_level_per_eV_per_atom": 0.78, "mean_states_per_eV_per_atom_in_ranges_from_the_fermi_level": {"−1.5 to 0 eV": 1.66, "−0.3 to 0 eV": 1.04, "0 to 0.3 eV": 0.46, "0 to 1.5 eV": 0.32}, "shares_at_the_fermi_level_percent": {"Pd 4d": 81, "Se 4p": 4, "Ag 4d": 4, "the rest": 11}, "states_at_the_fermi_level_per_eV_per_atom_of_its_element": {"Pd 4d": 1.0, "Ag 4d": 0.091, "Se 4p": 0.65}}, "structure": {"cell": {"a": 12.255, "c": 6.887}, "sites": [["Pd", "18f", 0.0189, 0.1405, 0.6676], ["Pd", "18f", 0.0721, 0.5616, 0.6646], ["Ag", "18f", 0.0348, 0.28, 0.3369], ["Se", "3a", 0, 0, 0]], "relaxed_in": "r²SCAN", "starting_structure": "a calculated one from the Alexandria database"}, "ground_state": {"method": "r²SCAN", "program": "our DFT code", "energy_above_hull_meV_per_atom": 47, "magnetic_order": "none", "kind_of_order_is_decided_in_this_method": false}, "notes_on_the_results": {"notes": ["Within 1.5 eV of the Fermi level the density of states, per eV and atom and averaged over about 0.1 eV, is highest (2.30) at −0.95 eV. Within 1.5 eV of the Fermi level it is lowest (0.20) at +1.40 eV.", "The remaining notes are on the crystal's structure and ground state.", "The magnetic order is undecided, since the lowest states are too close to rank with confidence."]}, "run_times": {"this_property": ["Our DFT code, r²SCAN single point with density of states (19 atoms, 6×6×6 k-mesh, 12×12×12 k-mesh for the density of states): 2.3 min on 16 vCPUs (Intel Xeon)."]}}